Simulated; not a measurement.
{"material": "amorphous Hf₀.₆Zr₀.₄O₂ on SiGe₃", "family": "amorphous insulators on silicon, germanium and other cubic channels", "design": {"channel": "SiGe3", "host": "Hf", "guest": "Zr", "share": 0.4, "nitrogen": 0}, "what": "one periodic stack of amorphous Hf₀.₆Zr₀.₄O₂ and SiGe₃(001), with two interfaces", "formula": "Hf24Zr16Ge64O96Si24", "method": "A stack is periodic, with two abrupt interfaces on SiGe₃(001), and has no native oxide, interlayer, hydrogen or fixed charge. The insulator has just enough extra anions to take the electrons of the faces' cut bonds. The channel is an unstrained, ordered cell of eight atoms, and not a random alloy. The insulator was melted and quenched between the faces by the learned potential PET-MAD, with every mass set to 25 u, under restraints that keep the channel whole, its back bonds free of anions, the anions apart and the film unpolarised. Then r²SCAN relaxed it for up to about eight steps at one k-point, with the channel's inner planes held, and lined up the two sides by the potentials at their atoms. The insulator's edges are medians over 6 cells of the glass alone, which PET-MAD quenched and r²SCAN relaxed. They are from PBE0 with 1/ε∞ of exact exchange, in one snapshot of PET-MAD's zero-point and 300 K vibrations. The channel's edges are HSE06's at r²SCAN's lattice, with the valence edge raised as spin–orbit coupling raises r²SCAN's. The code is our DFT code, but for the channel's lattice and spin–orbit shift and the glass's ε∞, which are VASP's.", "check_against_measurements": {"summary": "This method failed its check, against internal photoemission from one group on 12 channels and photoemission from seven groups on silicon. Between channels, a change in the insulator's conduction edge over the channel's valence edge was 0.68 eV off (root mean square), where 0.5 was allowed and predicting no change gives 0.70. A change of insulator was 0.69 eV off for electrons, against 0.64, and 0.87 for holes, against 0.92. Without silica, both were about twice as far off as predicting no change. Against internal photoemission, the conduction edges of insulators other than silica lay 0.5 eV too low on silicon, on average, and 0.5 eV too high on germanium. Barriers for holes were 0.7 eV too high on average, and Al₂O₃'s and HfO₂'s on silicon 0.9 to 2.3 eV too high. Nine of the alloy channels weren't compared, SiGe among them. The channel's gap, which the barrier for electrons subtracts, is unchecked, as are the density, the permittivity and the bonds.", "properties": {}}, "caveats": ["The potential feels no long-range field, and it sets where the ions near the interface end up, and so the interface's dipole. Melting eight pairs again in r²SCAN moved their mean barriers by up to 0.7 eV, and the standard errors leave that out.", "A stack has a gap if r²SCAN gives it over 0.3 eV at its one k-point. The others are averaged in, and the mean is unsound if they are the majority.", "By our own rule, a cell is partly crystallised if its cations' strongest Bragg peak is over half a perfect crystal's. Glassy ones have 0.15 to 0.4 of it, and some lie between.", "The hybrid's gaps of these glasses can miss those of real films by about 2 eV either way. Silica's is 9.9 eV against a measured 8.9 (Afanas'ev and Stesmans, 2000)."], "this_stack": {"electron_barrier_ev": 2.35, "hole_barrier_ev": 2.63, "r2scan_gap_at_one_k_point_ev": 0.932}, "mean_of_all_stacks": {"electron_barrier_ev": 2.026, "hole_barrier_ev": 2.954, "percent_with_a_gap": 100.0}, "partly_crystallised": false, "strongest_bragg_peak_of_the_cations": 0.283, "mean_atom_of_the_channel_faces": {"bonds_to_insulator_anions": 2.062, "bonds_to_insulator_cations": 0.0, "bonds_along_the_face": 0.0, "share_with_under_four_bonds": 0.062}, "largest_force_left_ev_angstrom": 0.326, "quench_ps": 13.8, "structure_from_learned_potential": {"lattice_angstrom": [[11.229, 0.0, 0.0], [0.0, 11.229, 0.0], [0.0, 0.0, 31.212]], "sites_fractional": [["Ge", 0.9902, 0.9683, 0.4401], ["Ge", 0.2654, 0.2593, 0.4488], ["Ge", 0.0011, 0.4656, 0.4513], ["Ge", 0.2487, 0.7581, 0.4501], ["Ge", 0.482, 0.9556, 0.4574], ["Ge", 0.7759, 0.2698, 0.4449], ["Ge", 0.4809, 0.468, 0.4504], ["Ge", 0.7881, 0.7379, 0.4508], ["Ge", 0.3812, 0.1091, 0.4096], ["Ge", 0.3682, 0.6146, 0.4078], ["Ge", 0.8712, 0.1177, 0.402], ["Ge", 0.8884, 0.6055, 0.4029], ["Si", 0.133, 0.3672, 0.402], ["Si", 0.1336, 0.8683, 0.3978], ["Si", 0.6277, 0.3749, 0.4035], ["Si", 0.6336, 0.8621, 0.4111], ["Si", 0.2539, 0.0015, 0.3599], ["Si", 0.2475, 0.4983, 0.36], ["Si", 0.7418, 0.9915, 0.3617], ["Si", 0.7482, 0.4976, 0.3598], ["Ge", 0.0017, 0.2466, 0.3596], ["Ge", 0.0005, 0.745, 0.3585], ["Ge", 0.5, 0.2446, 0.3623], ["Ge", 0.5011, 0.7459, 0.364], ["Ge", 0.1264, 0.1236, 0.3148], ["Ge", 0.3736, 0.3764, 0.3148], ["Ge", 0.1264, 0.6236, 0.3148], ["Ge", 0.3736, 0.8764, 0.3148], ["Ge", 0.6264, 0.1236, 0.3148], ["Ge", 0.8736, 0.3764, 0.3148], ["Ge", 0.6264, 0.6236, 0.3148], ["Ge", 0.8736, 0.8764, 0.3148], ["Ge", 0.0014, 0.9986, 0.2688], ["Ge", 0.2486, 0.2514, 0.2688], ["Ge", 0.0014, 0.4986, 0.2688], ["Ge", 0.2486, 0.7514, 0.2688], ["Ge", 0.5014, 0.9986, 0.2688], ["Ge", 0.7486, 0.2514, 0.2688], ["Ge", 0.5014, 0.4986, 0.2688], ["Ge", 0.7486, 0.7514, 0.2688], ["Ge", 0.3736, 0.1236, 0.2239], ["Ge", 0.3736, 0.6236, 0.2239], ["Ge", 0.8736, 0.1236, 0.2239], ["Ge", 0.8736, 0.6236, 0.2239], ["Si", 0.1264, 0.3764, 0.2239], ["Si", 0.1264, 0.8764, 0.2239], ["Si", 0.6264, 0.3764, 0.2239], ["Si", 0.6264, 0.8764, 0.2239], ["Si", 0.2486, 0.9986, 0.1799], ["Si", 0.2486, 0.4986, 0.1799], ["Si", 0.7486, 0.9986, 0.1799], ["Si", 0.7486, 0.4986, 0.1799], ["Ge", 0.0014, 0.2514, 0.1799], ["Ge", 0.0014, 0.7514, 0.1799], ["Ge", 0.5014, 0.2514, 0.1799], ["Ge", 0.5014, 0.7514, 0.1799], ["Ge", 0.1264, 0.1236, 0.1349], ["Ge", 0.3736, 0.3764, 0.1349], ["Ge", 0.1264, 0.6236, 0.1349], ["Ge", 0.3736, 0.8764, 0.1349], ["Ge", 0.6264, 0.1236, 0.1349], ["Ge", 0.8736, 0.3764, 0.1349], ["Ge", 0.6264, 0.6236, 0.1349], ["Ge", 0.8736, 0.8764, 0.1349], ["Ge", 0.0023, 0.0015, 0.0878], ["Ge", 0.2533, 0.2514, 0.0883], ["Ge", 0.0039, 0.4994, 0.0877], ["Ge", 0.2479, 0.7559, 0.0854], ["Ge", 0.5049, 0.9977, 0.0865], ["Ge", 0.7482, 0.2544, 0.0862], ["Ge", 0.5009, 0.4998, 0.0885], ["Ge", 0.7483, 0.7534, 0.0901], ["Ge", 0.4041, 0.1525, 0.0434], ["Ge", 0.3847, 0.6328, 0.0423], ["Ge", 0.8821, 0.1313, 0.0418], ["Ge", 0.8666, 0.6199, 0.0454], ["Si", 0.1413, 0.3867, 0.0439], ["Si", 0.1305, 0.8913, 0.0393], ["Si", 0.6183, 0.376, 0.041], ["Si", 0.6498, 0.8909, 0.0439], ["Si", 0.1957, 0.0095, 0.9764], ["Si", 0.2802, 0.4911, 0.9994], ["Si", 0.7847, 0.006, 0.9901], ["Si", 0.7263, 0.5229, 0.9991], ["Ge", 0.0406, 0.2419, 0.0002], ["Ge", 0.9763, 0.772, 0.0047], ["Ge", 0.5019, 0.2652, 0.9833], ["Ge", 0.539, 0.7466, 0.0015], ["O", 0.2656, 0.8031, 0.896], ["O", 0.4898, 0.3155, 0.6209], ["O", 0.7325, 0.4259, 0.6819], ["O", 0.6872, 0.8897, 0.7092], ["Hf", 0.932, 0.6427, 0.8387], ["O", 0.3965, 0.7298, 0.6675], ["Zr", 0.7739, 0.2125, 0.551], ["O", 0.2284, 0.5508, 0.954], ["O", 0.011, 0.303, 0.9484], ["O", 0.0244, 0.7551, 0.9492], ["Hf", 0.3508, 0.3433, 0.7437], ["O", 0.9593, 0.9362, 0.7716], ["O", 0.5271, 0.3696, 0.7317], ["O", 0.3314, 0.2351, 0.6921], ["Hf", 0.8418, 0.538, 0.7193], ["Zr", 0.1119, 0.1201, 0.5397], ["Zr", 0.3391, 0.2838, 0.5838], ["O", 0.8005, 0.4736, 0.9589], ["Hf", 0.9463, 0.9201, 0.919], ["O", 0.7093, 0.3889, 0.5577], ["O", 0.8605, 0.8752, 0.9805], ["O", 0.868, 0.0655, 0.9461], ["Hf", 0.6631, 0.3811, 0.6233], ["O", 0.4023, 0.4863, 0.787], ["O", 0.6103, 0.7321, 0.5564], ["Hf", 0.1713, 0.5586, 0.549], ["O", 0.9749, 0.1678, 0.7886], ["Hf", 0.9031, 0.3994, 0.9153], ["O", 0.5861, 0.1306, 0.7228], ["O", 0.6668, 0.2188, 0.6563], ["O", 0.1103, 0.9743, 0.9364], ["O", 0.1441, 0.6906, 0.6556], ["Hf", 0.2651, 0.6421, 0.699], ["O", 0.3988, 0.8717, 0.5902], ["O", 0.16, 0.2266, 0.5974], ["O", 0.3072, 0.0326, 0.8745], ["O", 0.3772, 0.1615, 0.5419], ["O", 0.3828, 0.0043, 0.6954], ["O", 0.1744, 0.0622, 0.7291], ["O", 0.0578, 0.5288, 0.8153], ["O", 0.1748, 0.217, 0.4923], ["Hf", 0.7194, 0.3211, 0.839], ["Zr", 0.71, 0.101, 0.9052], ["O", 0.6064, 0.7768, 0.6384], ["O", 0.727, 0.3722, 0.7753], ["Zr", 0.4261, 0.9211, 0.9125], ["O", 0.1413, 0.9406, 0.5614], ["O", 0.5416, 0.5217, 0.4987], ["O", 0.3632, 0.1138, 0.6205], ["O", 0.7444, 0.8939, 0.794], ["Hf", 0.5128, 0.8688, 0.6862], ["O", 0.3333, 0.9876, 0.9653], ["Hf", 0.5695, 0.8618, 0.8034], ["O", 0.7588, 0.1413, 0.8368], ["O", 0.2359, 0.9152, 0.7985], ["O", 0.3057, 0.6571, 0.5831], ["O", 0.362, 0.856, 0.468], ["Zr", 0.2217, 0.8202, 0.6044], ["Zr", 0.1415, 0.6631, 0.9098], ["O", 0.6369, 0.6276, 0.9832], ["O", 0.2861, 0.4278, 0.554], ["O", 0.9174, 0.8343, 0.4637], ["O", 0.9483, 0.1603, 0.5475], ["O", 0.9056, 0.9541, 0.6958], ["Zr", 0.8444, 0.8237, 0.738], ["Hf", 0.6664, 0.5619, 0.5387], ["Hf", 0.7441, 0.0345, 0.674], ["Hf", 0.9868, 0.6223, 0.6319], ["O", 0.5387, 0.8255, 0.8675], ["O", 0.6822, 0.6007, 0.7379], ["O", 0.8851, 0.3664, 0.4681], ["Hf", 0.3569, 0.4535, 0.9086], ["O", 0.9632, 0.4722, 0.6664], ["O", 0.8317, 0.6482, 0.6005], ["O", 0.1804, 0.9373, 0.648], ["O", 0.2907, 0.4744, 0.702], ["O", 0.555, 0.2706, 0.8334], ["Hf", 0.0272, 0.8345, 0.5259], ["O", 0.66, 0.0408, 0.9662], ["O", 0.5785, 0.537, 0.6002], ["O", 0.6586, 0.4942, 0.839], ["O", 0.7708, 0.6455, 0.496], ["O", 0.9031, 0.3726, 0.8483], ["O", 0.4761, 0.012, 0.8096], ["Hf", 0.8718, 0.013, 0.8223], ["Hf", 0.9939, 0.083, 0.7301], ["Hf", 0.5858, 0.5086, 0.7785], ["O", 0.5607, 0.6766, 0.8085], ["O", 0.8687, 0.8533, 0.5475], ["O", 0.2552, 0.559, 0.8687], ["Zr", 0.0075, 0.3259, 0.6306], ["O", 0.4962, 0.7985, 0.9511], ["Zr", 0.2172, 0.0994, 0.6658], ["O", 0.1945, 0.3764, 0.7808], ["O", 0.0589, 0.9931, 0.4906], ["O", 0.3464, 0.3027, 0.8799], ["O", 0.5667, 0.0066, 0.646], ["Zr", 0.0165, 0.3496, 0.7959], ["O", 0.7855, 0.6737, 0.8727], ["O", 0.3723, 0.3959, 0.9744], ["O", 0.0734, 0.7161, 0.5759], ["O", 0.7939, 0.9595, 0.6209], ["O", 0.501, 0.542, 0.9026], ["O", 0.3767, 0.3595, 0.4679], ["O", 0.2264, 0.6686, 0.7594], ["O", 0.7226, 0.1989, 0.4904], ["O", 0.8866, 0.6724, 0.7767], ["Zr", 0.7528, 0.8069, 0.5931], ["O", 0.0152, 0.0004, 0.862], ["Zr", 0.4813, 0.6945, 0.6025], ["O", 0.9435, 0.4128, 0.7469], ["Hf", 0.2349, 0.5438, 0.8032], ["O", 0.5241, 0.9816, 0.5101], ["O", 0.8466, 0.2973, 0.6109], ["O", 0.7539, 0.2814, 0.9045], ["Hf", 0.1802, 0.9224, 0.8567], ["O", 0.8296, 0.162, 0.7153], ["O", 0.167, 0.7259, 0.498], ["O", 0.5328, 0.0708, 0.8935], ["O", 0.0005, 0.5486, 0.898], ["O", 0.6386, 0.1225, 0.5725], ["Hf", 0.6903, 0.2762, 0.7223], ["Hf", 0.4226, 0.1654, 0.8465], ["O", 0.3499, 0.187, 0.7839], ["Zr", 0.481, 0.0333, 0.5692], ["O", 0.047, 0.7657, 0.8618], ["Hf", 0.6101, 0.6509, 0.8709], ["O", 0.8944, 0.6899, 0.6897], ["O", 0.1679, 0.1462, 0.9906], ["O", 0.4664, 0.8535, 0.7498], ["O", 0.0724, 0.5055, 0.4987], ["Zr", 0.3432, 0.0104, 0.7611], ["O", 0.0519, 0.1912, 0.6739], ["Zr", 0.4889, 0.1635, 0.6673], ["O", 0.7994, 0.9483, 0.8803], ["O", 0.0658, 0.4829, 0.5948]]}, "structure_after_r2scan": {"lattice_angstrom": [[11.229, 0.0, 0.0], [0.0, 11.229, 0.0], [0.0, 0.0, 31.212]], "sites_fractional": [["Ge", 0.9832, 0.9756, 0.4397], ["Ge", 0.2595, 0.2637, 0.4481], ["Ge", 0.994, 0.4693, 0.4479], ["Ge", 0.2469, 0.7646, 0.4512], ["Ge", 0.4775, 0.9599, 0.4588], ["Ge", 0.7729, 0.27, 0.4455], ["Ge", 0.4748, 0.4676, 0.4502], ["Ge", 0.7825, 0.7419, 0.4503], ["Ge", 0.3756, 0.1108, 0.4106], ["Ge", 0.3632, 0.6168, 0.4089], ["Ge", 0.8667, 0.1218, 0.4011], ["Ge", 0.8821, 0.6104, 0.4023], ["Si", 0.1305, 0.3712, 0.4013], ["Si", 0.1306, 0.8741, 0.3996], ["Si", 0.624, 0.3751, 0.4046], ["Si", 0.629, 0.866, 0.4124], ["Si", 0.2531, 0.0014, 0.3596], ["Si", 0.2472, 0.4995, 0.3593], ["Si", 0.7402, 0.9913, 0.3611], ["Si", 0.7464, 0.4965, 0.3595], ["Ge", 0.0019, 0.2473, 0.3589], ["Ge", 0.001, 0.747, 0.3587], ["Ge", 0.4988, 0.244, 0.3623], ["Ge", 0.4997, 0.7464, 0.3642], ["Ge", 0.1264, 0.1236, 0.3148], ["Ge", 0.3736, 0.3764, 0.3148], ["Ge", 0.1264, 0.6236, 0.3148], ["Ge", 0.3736, 0.8764, 0.3148], ["Ge", 0.6264, 0.1236, 0.3148], ["Ge", 0.8736, 0.3764, 0.3148], ["Ge", 0.6264, 0.6236, 0.3148], ["Ge", 0.8736, 0.8764, 0.3148], ["Ge", 0.0014, 0.9986, 0.2688], ["Ge", 0.2486, 0.2514, 0.2688], ["Ge", 0.0014, 0.4986, 0.2688], ["Ge", 0.2486, 0.7514, 0.2688], ["Ge", 0.5014, 0.9986, 0.2688], ["Ge", 0.7486, 0.2514, 0.2688], ["Ge", 0.5014, 0.4986, 0.2688], ["Ge", 0.7486, 0.7514, 0.2688], ["Ge", 0.3736, 0.1236, 0.2239], ["Ge", 0.3736, 0.6236, 0.2239], ["Ge", 0.8736, 0.1236, 0.2239], ["Ge", 0.8736, 0.6236, 0.2239], ["Si", 0.1264, 0.3764, 0.2239], ["Si", 0.1264, 0.8764, 0.2239], ["Si", 0.6264, 0.3764, 0.2239], ["Si", 0.6264, 0.8764, 0.2239], ["Si", 0.2486, 0.9986, 0.1799], ["Si", 0.2486, 0.4986, 0.1799], ["Si", 0.7486, 0.9986, 0.1799], ["Si", 0.7486, 0.4986, 0.1799], ["Ge", 0.0014, 0.2514, 0.1799], ["Ge", 0.0014, 0.7514, 0.1799], ["Ge", 0.5014, 0.2514, 0.1799], ["Ge", 0.5014, 0.7514, 0.1799], ["Ge", 0.1264, 0.1236, 0.1349], ["Ge", 0.3736, 0.3764, 0.1349], ["Ge", 0.1264, 0.6236, 0.1349], ["Ge", 0.3736, 0.8764, 0.1349], ["Ge", 0.6264, 0.1236, 0.1349], ["Ge", 0.8736, 0.3764, 0.1349], ["Ge", 0.6264, 0.6236, 0.1349], ["Ge", 0.8736, 0.8764, 0.1349], ["Ge", 0.9955, 0.0061, 0.0884], ["Ge", 0.2486, 0.2537, 0.0884], ["Ge", 0.0003, 0.5016, 0.0888], ["Ge", 0.2427, 0.7574, 0.0861], ["Ge", 0.5023, 0.9994, 0.087], ["Ge", 0.7456, 0.2556, 0.0869], ["Ge", 0.4966, 0.5023, 0.0888], ["Ge", 0.744, 0.7566, 0.0904], ["Ge", 0.4068, 0.1616, 0.0456], ["Ge", 0.3762, 0.6332, 0.0423], ["Ge", 0.8741, 0.133, 0.0407], ["Ge", 0.8596, 0.6189, 0.0467], ["Si", 0.1321, 0.3863, 0.0442], ["Si", 0.1155, 0.8888, 0.0408], ["Si", 0.6113, 0.3742, 0.0425], ["Si", 0.6426, 0.8927, 0.043], ["Si", 0.1745, 0.003, 0.9775], ["Si", 0.268, 0.4921, 0.0005], ["Si", 0.7683, 0.0118, 0.9908], ["Si", 0.7186, 0.521, 0.0016], ["Ge", 0.0326, 0.2425, 0.0003], ["Ge", 0.9594, 0.7748, 0.0072], ["Ge", 0.4882, 0.2693, 0.9835], ["Ge", 0.5313, 0.7453, 0.0029], ["O", 0.2399, 0.8038, 0.8937], ["O", 0.4521, 0.3242, 0.6239], ["O", 0.6895, 0.4228, 0.6765], ["O", 0.6605, 0.8953, 0.7056], ["Hf", 0.9071, 0.6512, 0.8408], ["O", 0.3748, 0.7318, 0.6649], ["Zr", 0.7575, 0.2035, 0.5545], ["O", 0.2128, 0.5522, 0.9557], ["O", 0.0027, 0.3039, 0.9486], ["O", 0.0073, 0.751, 0.9528], ["Hf", 0.323, 0.348, 0.7445], ["O", 0.9188, 0.9601, 0.7686], ["O", 0.4982, 0.3767, 0.7312], ["O", 0.2999, 0.234, 0.6946], ["Hf", 0.8067, 0.5349, 0.7054], ["Zr", 0.1119, 0.1264, 0.5385], ["Zr", 0.3197, 0.2881, 0.581], ["O", 0.7937, 0.4708, 0.9617], ["Hf", 0.923, 0.9146, 0.9195], ["O", 0.7028, 0.3886, 0.5552], ["O", 0.8458, 0.8781, 0.9825], ["O", 0.8441, 0.0621, 0.9449], ["Hf", 0.6293, 0.368, 0.6184], ["O", 0.3798, 0.4834, 0.7895], ["O", 0.5958, 0.7348, 0.5543], ["Hf", 0.157, 0.564, 0.5459], ["O", 0.9708, 0.2045, 0.7774], ["Hf", 0.8897, 0.3978, 0.9163], ["O", 0.5458, 0.1361, 0.7255], ["O", 0.6307, 0.214, 0.6573], ["O", 0.0862, 0.9725, 0.9372], ["O", 0.1214, 0.687, 0.6541], ["Hf", 0.2442, 0.647, 0.698], ["O", 0.3808, 0.8744, 0.589], ["O", 0.1511, 0.2351, 0.598], ["O", 0.2809, 0.0379, 0.8778], ["O", 0.3239, 0.1432, 0.5417], ["O", 0.3559, 0.0068, 0.6942], ["O", 0.1457, 0.0659, 0.7262], ["O", 0.0383, 0.5499, 0.815], ["O", 0.1578, 0.2274, 0.4899], ["Hf", 0.7023, 0.3188, 0.8418], ["Zr", 0.679, 0.1029, 0.9059], ["O", 0.587, 0.7808, 0.6359], ["O", 0.6891, 0.353, 0.7778], ["Zr", 0.3992, 0.9048, 0.9139], ["O", 0.1285, 0.9448, 0.5606], ["O", 0.5372, 0.5245, 0.4978], ["O", 0.3394, 0.1174, 0.6197], ["O", 0.7012, 0.895, 0.7918], ["Hf", 0.4862, 0.8728, 0.6839], ["O", 0.3104, 0.9709, 0.9672], ["Hf", 0.5324, 0.8555, 0.8023], ["O", 0.7573, 0.1418, 0.8352], ["O", 0.2071, 0.9324, 0.7997], ["O", 0.29, 0.6593, 0.582], ["O", 0.3609, 0.8581, 0.4716], ["Zr", 0.204, 0.8208, 0.6036], ["Zr", 0.1193, 0.6621, 0.9113], ["O", 0.6299, 0.6259, 0.9862], ["O", 0.2711, 0.4313, 0.5512], ["O", 0.9129, 0.8392, 0.4631], ["O", 0.9525, 0.1924, 0.5596], ["O", 0.8772, 0.9586, 0.6905], ["Zr", 0.8188, 0.8305, 0.7349], ["Hf", 0.662, 0.5618, 0.5379], ["Hf", 0.7191, 0.0383, 0.669], ["Hf", 0.9694, 0.6188, 0.6268], ["O", 0.502, 0.8118, 0.8658], ["O", 0.6705, 0.597, 0.7392], ["O", 0.8806, 0.3706, 0.4666], ["Hf", 0.3332, 0.4522, 0.909], ["O", 0.9273, 0.4657, 0.6565], ["O", 0.8119, 0.6566, 0.5978], ["O", 0.1609, 0.9358, 0.6474], ["O", 0.2706, 0.4811, 0.7021], ["O", 0.5579, 0.2331, 0.8596], ["Hf", 0.0152, 0.8411, 0.5243], ["O", 0.6425, 0.0611, 0.9696], ["O", 0.5619, 0.5353, 0.5965], ["O", 0.617, 0.4805, 0.8391], ["O", 0.7655, 0.6536, 0.4967], ["O", 0.877, 0.3906, 0.847], ["O", 0.4453, 0.0098, 0.8106], ["Hf", 0.8312, 0.9925, 0.8244], ["Hf", 0.9652, 0.0958, 0.7274], ["Hf", 0.5623, 0.5045, 0.7776], ["O", 0.5363, 0.6704, 0.8062], ["O", 0.8582, 0.8606, 0.5475], ["O", 0.235, 0.5601, 0.8695], ["Zr", 0.9798, 0.3117, 0.619], ["O", 0.4876, 0.794, 0.9521], ["Zr", 0.1894, 0.102, 0.6635], ["O", 0.1672, 0.3921, 0.7791], ["O", 0.0364, 0.0088, 0.4925], ["O", 0.3272, 0.3033, 0.8789], ["O", 0.5378, 0.0094, 0.6438], ["Zr", 0.9865, 0.3743, 0.7925], ["O", 0.755, 0.6586, 0.8736], ["O", 0.357, 0.3948, 0.9755], ["O", 0.0572, 0.7188, 0.5738], ["O", 0.7561, 0.9856, 0.6106], ["O", 0.4775, 0.5402, 0.9057], ["O", 0.3757, 0.3556, 0.4696], ["O", 0.2143, 0.6764, 0.7588], ["O", 0.7342, 0.1941, 0.4926], ["O", 0.8714, 0.7259, 0.786], ["Zr", 0.7322, 0.8148, 0.5891], ["O", 0.9833, 0.0002, 0.8615], ["Zr", 0.4663, 0.6937, 0.5997], ["O", 0.9027, 0.4482, 0.7463], ["Hf", 0.2158, 0.553, 0.8035], ["O", 0.5176, 0.9938, 0.512], ["O", 0.8061, 0.2825, 0.6134], ["O", 0.7504, 0.2788, 0.9061], ["Hf", 0.1522, 0.9317, 0.8584], ["O", 0.7972, 0.1647, 0.7124], ["O", 0.1609, 0.7334, 0.4986], ["O", 0.5065, 0.0452, 0.8981], ["O", 0.9852, 0.5487, 0.8997], ["O", 0.59, 0.1678, 0.5738], ["Hf", 0.6562, 0.2735, 0.7215], ["Hf", 0.4006, 0.1564, 0.8509], ["O", 0.3325, 0.1947, 0.7868], ["Zr", 0.4541, 0.0367, 0.57], ["O", 0.0122, 0.7752, 0.8693], ["Hf", 0.5808, 0.6433, 0.8697], ["O", 0.8719, 0.6941, 0.6877], ["O", 0.1556, 0.1417, 0.9914], ["O", 0.4362, 0.8567, 0.7475], ["O", 0.0623, 0.515, 0.4953], ["Zr", 0.3165, 0.0215, 0.7605], ["O", 0.0218, 0.1913, 0.6673], ["Zr", 0.4561, 0.1645, 0.6681], ["O", 0.765, 0.939, 0.8828], ["O", 0.0462, 0.4844, 0.5894]]}, "definitions": "The barrier for holes is the channel's valence edge less the insulator's, and that for electrons is the insulator's conduction edge less the channel's. By our own rule, the glass's valence edge passes over one filled level for every 20 anions, which in oxides usually puts it 0.2 to 0.7 eV under the highest, and with nitrogen can put it further. Its conduction edge passes over up to as many empty levels that are spread over fewer than ten atoms.", "run_times": ["r²SCAN and HSE06 on the channel's crystal in our DFT code (8 atoms): 227 s on 16 vCPUs (AMD EPYC).", "melt, quench and vibrations of the glass with PET-MAD, 6 runs (99 atoms): 1,323 to 3,395 s each on 4 vCPUs (AMD EPYC, Intel Xeon).", "r²SCAN relaxation of the glass in our DFT code, 6 runs (99 atoms): 97 to 280 s each on 16 vCPUs (AMD EPYC, Intel Xeon).", "levels of the glass in our DFT code, once with HSE06 and twice with dielectric-dependent PBE0, 6 runs (99 atoms): 339 to 911 s each on 16 vCPUs (AMD EPYC, Intel Xeon).", "melt and quench of the insulator on the channel with PET-MAD, 10 runs (224 atoms): 622 to 1,335 s each on 16 vCPUs (AMD EPYC, Intel Xeon).", "r²SCAN relaxation of the stack in our DFT code, 10 runs (224 atoms): 238 to 698 s each on 16 vCPUs (AMD EPYC, Intel Xeon)."]}